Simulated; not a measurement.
{"step": "CH2C(CH2)CH2O* → CH2C(CH2)CHO* + H*", "face": "Ru(10-11)", "about": "Part of a network of reactions for the thermal atomic layer deposition of Ru on itself. The slab was cut from the crystal at rev-vdW-DF2's lattice (a = 2.711, c = 4.276 Å), and is 6.5 Å thick, with its lowest 50% of atoms held. In rev-vdW-DF2 its surface energy is 10% above that of the lowest face that was tried, (0001). In rev-vdW-DF2's tests of this slab with Cl, CO and an adatom, a finer k-mesh than the energies' moved an energy of adsorption by up to 0.02 eV (1.0%), a wider cell (where the site was the same) by 0.008 eV (0.4%), and more held layers by 0.09 eV (4.8%), where the percentages are of those energies' mean size.", "method": "Plane-wave PAW DFT in our DFT code. rev-vdW-DF2 made the structures and vibrations, from starts that learned potentials proposed, and r²SCAN+rVV10, optB88-vdW and RPBE are single points on those structures. optB88-vdW is close kin to rev-vdW-DF2, so their agreement shows little, and RPBE has no dispersion, so it binds large fragments too weakly. A star marks what is adsorbed. Each fragment is alone in its cell on a clean face, where a film that grows is crowded and rough. Energies are electronic, with no zero-point energy unless they say so. The slab is Ru56, with its lowest 28 atoms held, in a cell of 0.93 nm² by 22.5 Å, with a dipole correction. Its k-mesh is 2×2 shifted for structures and 3×3 for energies, which are extrapolated from a Gaussian smearing of 0.2 eV. Each energy had a search for lower electronic states. rev-vdW-DF2's also tested for a magnet, and the other methods have spin only where it found one. Wavenumbers are with the slab held still, so by the reduced mass the stretch of a bond to one of its atoms is too low, by up to about half where that atom is much the lighter. Reactants and products are each at their lowest found, and apart, from runs that aren't among those timed here. Atoms count as bonded within 1.22 times the sum of their covalent radii plus 0.1 Å, and hollows of different stacking aren't told apart.", "search": "The learned potential PET-MAD began 18 scans and 40 guesses with the bonds half made, and refined the lowest, which it also tried at 24 other places. Another learned potential climbed from 32 copies of the lowest tops. DFT tried 3 of the lowest paths, and a lower one may exist. Moves between sites and conformers are taken to be faster than the step. One calculator jumped between all these structures, which is the likely cause of any warning on its trajectory's energy.", "known_errors": ["Against 15 barriers of small molecules on Ru, Rh, Ir and NiAl, derived from measurements (three are those of functionals that match molecular beams, one of them RPBE), the mean absolute error was 0.41 eV (46% of the mean size) in rev-vdW-DF2, 0.50 (55%) in r²SCAN+rVV10, 0.35 (39%) in optB88-vdW and 0.16 (18%) in RPBE. On average rev-vdW-DF2 put the 7 from the gas 0.56 eV (77%) too low, the 5 splittings on the surface 0.29 eV (31%) too low and the 3 recombinations 0.28 eV (22%) too high. In rev-vdW-DF2, 29 differences between them of over 0.2 eV (0.87 on average) were 58% off, and 86% had the right sign. So rev-vdW-DF2 missed our pass mark (0.2 eV and 25%, with differences under 50% off and 85% right in sign). RPBE met it. Trends between faces are barely tested. No measured case had a halogen, a precursor or a large ligand, or was on Mo or a silicide.", "A random 162 steps were searched again on PET-MAD alone, about three times as hard and from another seed. In rev-vdW-DF2 its top was over 0.1 eV lower (about 14% of a typical barrier) in 24, and that much higher in 11. Only 10 of the lower ones were converged saddles that lead to the products, and those were at most 0.5 eV lower.", "As a test of the program alone, VASP made r²SCAN+rVV10 single points on the same structures for 1099 steps of smaller fragments without spin. Its barriers differed from our DFT code's by a mean 0.004 eV (0.6% of their mean size), and by at most 0.03."], "outcome": "The top is a saddle that was converged on DFT's forces, with a negative curvature along its mode. DFT relaxations from its two sides gave the structures before and after it. Those could stop at 0.05 eV/Å, so either may be a shelf and no true minimum. The saddle's mode hardly changes the reacting C–H distance, so it's mainly another motion, such as a turn, a slide or an approach to the slab.", "top_above_the_reactants_eV": {"rev-vdW-DF2": 0.43, "r²SCAN+rVV10": 0.47, "optB88-vdW": 0.44, "RPBE": 0.38, "range": "0.09 eV, 21% of their mean size (0.04 eV without RPBE)"}, "reaction_energy_eV": {"rev-vdW-DF2": -0.58, "r²SCAN+rVV10": -0.63, "optB88-vdW": -0.49, "RPBE": -0.46, "range": "0.17 eV, 31% of their mean size (0.14 eV without RPBE)", "signs": "agree"}, "rates": {"about": "By transition-state theory, at kT/h over the highest in free energy of the top and the two sides, with no tunnelling, diffusion or count of equivalent paths. Where two fragments meet, a constant is per site, and is to be multiplied by both coverages. The adsorbate's atoms vibrate harmonically on a rigid slab, with imaginary modes and those under 50 cm⁻¹ raised to that, which understates the entropy of what is loosely bound.", "°C": [200, 300, 400], "forward": {"rev-vdW-DF2_zero_point_change_to_the_top_eV": -0.08, "rev-vdW-DF2_prefactor_over_the_top_at_300_°C_per_s": "5.2e+12", "log10_rate_constant_per_s": {"rev-vdW-DF2": [9.0, 9.6, 10.1], "r²SCAN+rVV10": [8.6, 9.3, 9.8], "optB88-vdW": [8.9, 9.6, 10.1], "RPBE": [9.5, 10.1, 10.5], "range": [0.9, 0.8, 0.7], "range_without_RPBE": [0.4, 0.3, 0.3]}}, "backward": {"rev-vdW-DF2_zero_point_change_to_the_top_eV": 0.08, "rev-vdW-DF2_prefactor_over_the_top_at_300_°C_per_s": "5.5e+12", "log10_rate_constant_per_s": {"rev-vdW-DF2": [1.1, 3.1, 4.6], "r²SCAN+rVV10": [0.2, 2.4, 3.9], "optB88-vdW": [2.0, 3.9, 5.2], "RPBE": [3.0, 4.7, 5.8], "range": [2.8, 2.3, 1.9], "range_without_RPBE": [1.8, 1.5, 1.3]}}}, "in_rev-vdW-DF2": {"apart": {"CH2C(CH2)CH2O*": "C to 1 Ru (×2); C to 2 Ru; H to 1 Ru; O to 2 Ru", "CH2C(CH2)CHO*": "C to 2 Ru (×2); C to 1 Ru (×2); O to 2 Ru", "H*": "H to 3 Ru"}, "along_the_path": {"before": {"eV_against_the_top_on_the_structures_mesh": -0.01, "parting_C8–H10_Å": 1.18, "bonded": "C to 2 Ru (×2); C to 1 Ru; H to 1 Ru; O to 1 Ru"}, "top": {"eV_against_the_top_on_the_structures_mesh": 0.0, "parting_C8–H10_Å": 1.19, "bonded": "C to 2 Ru (×2); C to 1 Ru; H to 1 Ru; O to 1 Ru"}, "after": {"eV_against_the_top_on_the_structures_mesh": -0.74, "parting_C8–H10_Å": 2.38, "bonded": "C to 1 Ru (×4); H to 3 Ru; O to 1 Ru"}}, "at_the_top": {"bonds_to_the_slab_Å": {"C1–Ru(s)": [2.23, 2.49], "C4–Ru(s)": [2.18], "C5–Ru(s)": [2.28, 2.38], "H10–Ru(s)": [1.9], "O11–Ru(s)": [1.97]}, "own_bonds_Å": {"C1–C4": 1.46, "C4–C5": 1.44, "C4–C8": 1.53, "C8–H10": 1.19, "C8–O11": 1.37}, "bader_charge_e": -0.81, "bader_charges_e": {"C1": -0.23, "C4": -0.1, "C5": -0.21, "C8": 0.56, "O11": -1.0}, "work_function_eV": {"clean": 5.2, "with_it": 4.47}, "d_band_centre_of_the_bonded_atoms_when_clean_eV": -1.38, "largest_move_of_a_slab_atom_Å": 0.17, "wavenumbers_cm-1": "21i 97 156 271 299 303 334 389 434 491 528 544 686 770 890 913 939 958 988 1032 1091 1215 1250 1274 1341 1376 1514 1971 2740 2764 2825 2921 3045", "structure_Å": "C1 0.00 0.00 1.85; H2 0.28 0.98 2.27; H3 0.66 -0.80 2.28; C4 -1.43 -0.30 1.84; C5 -2.41 0.76 1.80; H6 -2.14 1.75 2.18; H7 -3.44 0.45 2.11; C8 -1.90 -1.72 2.15; H9 -1.59 -1.96 3.19; H10 -1.22 -2.53 1.60; O11 -3.23 -1.97 1.99; Ru(s) -1.34 0.49 -0.19; Ru(s) 1.00 -0.83 0.04; Ru(s) -4.00 0.55 0.04; Ru(s) -1.27 -2.24 -0.28; Ru(s) -3.91 -2.22 0.16"}}, "run_times": ["a search for a fragment's poses with the learned potential PET-MAD (67 atoms): 340 s on 16 vCPUs (AMD EPYC).", "a search for a step's saddles with the learned potential PET-MAD (67 atoms): 640 s on 16 vCPUs (AMD EPYC).", "rev-vdW-DF2 search for a saddle and its ends in our DFT code, with the learned potential PET-MAD choosing the steps, 2 runs (67 atoms): 459 to 606 s each on 16 vCPUs (AMD EPYC, Intel Xeon).", "rev-vdW-DF2 relaxation of a slab in our DFT code (56 atoms): 27 s on 16 vCPUs (AMD EPYC).", "rev-vdW-DF2 single point on a slab in our DFT code, with a search for lower electronic states, 3 runs (56 to 67 atoms): 19 to 285 s each on 16 vCPUs (AMD EPYC, Intel Xeon).", "r²SCAN+rVV10 single point on a slab in our DFT code, with a search for lower electronic states, 2 runs (56 to 67 atoms): 114 to 134 s each on 16 vCPUs (AMD EPYC).", "optB88-vdW single point on a slab in our DFT code, with a search for lower electronic states, 2 runs (56 to 67 atoms): 45 to 81 s each on 16 vCPUs (AMD EPYC, Intel Xeon).", "RPBE single point on a slab in our DFT code, with a search for lower electronic states, 2 runs (56 to 67 atoms): 65 to 71 s each on 16 vCPUs (Intel Xeon).", "searches for saddles and their ends with a learned potential, and not DFT (67 atoms): 14 s on one shared H100.", "rev-vdW-DF2 force constants of an adsorbate by finite differences in our DFT code, 2 runs (67 atoms): 494 to 620 s each on 16 vCPUs (AMD EPYC, Intel Xeon)."]}